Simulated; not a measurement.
{"formula": "VFeCu", "space_group": "Cmcm", "property": "optical response and colour of a metal", "method": {"name": "r²SCAN", "program": "dft", "known_error": "In our tests on 21 metals, its reflectance near 633 nm missed the measured one by 4 percentage points in the median, but by 19 to 28 in copper, TiN and AuAl₂, and in an earlier test by 38 in VN."}, "notes": ["The spectrum is that of independent particles, without local fields or spin–orbit coupling. The free electrons' damping isn't calculated, but taken as 0.1 eV. The transitions between bands are smeared by 0.1 eV, and their lifetimes, which would smooth peaks and dips, are left out.", "A reflectance is a flat surface's at normal incidence, and the colour is that of its mirror reflection in daylight. They and ε are means over polarisations. The film is free-standing and has that mean ε, and the sunlight is AM1.5G. The sphere is far smaller than the wavelength, and a value for a range is a mean over photon energy. The dip is the lowest clear local minimum from 390 to 750 nm, and its place is only rough.", "r²SCAN puts the filled d bands of Cu too high, so any transitions from them begin too low, in a true metal by some tenths of an eV. These are the figures of the magnetic order that is given, and can change much with that order. The plasma energy and colour can be far off if the moments are false.", "The lowest plasmon is taken as the first energy at which ε₁ rises through zero with an ε₂ under 2, or under 5 if that zero is sharp. The strongest peak of energy loss can lie far higher. Over 8 eV ε₁ often grazes zero, so the plasmon can be many eV wide, and another zero could have counted. Its energy hasn't been tested against measurement.", "The remaining notes are on the crystal's structure and ground state.", "r²SCAN puts the magnetic metals Cr, Fe and Co too low in energy beside many of their compounds, so one that has been made can seem unstable, most of all where that element is among its competing phases.", "r²SCAN can give a metal moments that are too large, or that the real one lacks, and can choose the wrong order.", "r²SCAN's large moments on V made several metals' volumes over 5% too large in our tests."], "values": {"unscreened_plasma_energy_of_free_electrons_eV": 4.44, "least_unscreened_plasma_energy_over_polarisations_eV": 3.2, "polarisation_of_plasmon_and_onset": "along a", "lowest_plasmon_eV": 14.72, "interband_onset_eV": null, "reflectance_percent": {"450 nm": 51, "550 nm": 51, "633 nm": 53, "650 nm": 54}, "permittivity_at_633_nm": {"ε1": 1.3, "ε2": 20}, "dip_in_reflectance": {"wavelength_nm": 490, "reflectance_percent": 50}, "interband_ε2": {"0.5 eV": 51, "0.75 eV": 44, "1 eV": 33, "1.25 eV": 30, "1.5 eV": 26, "2 eV": 20, "3 eV": 19, "5 eV": 8.5}, "colour_CIELAB": {"L*": 77, "a*": 1, "b*": 1, "C*": 1}, "sunlight_absorbed_by_an_opaque_piece_percent": 42, "daylight_through_a_10_nm_film_percent": 23, "width_of_hyperbolic_range_eV": 0.0, "absorption_of_a_small_sphere_in_water_um2_per_um3": {"400 to 700 nm": 12, "700 to 1350 nm": 5.1}, "mean_interband_ε2_from_800_to_2500_nm": 36}, "structure": {"cell": {"a": 3.041, "b": 12.246, "c": 3.975}, "sites": [["V", "4c", 0, 0.085, 0.25], ["Fe", "4c", 0, 0.4203, 0.25], ["Cu", "4c", 0, 0.756, 0.25]], "relaxed_in": "r²SCAN", "starting_structure": "a calculated one from the Alexandria database"}, "ground_state": {"method": "r²SCAN", "program": "dft", "energy_above_hull_meV_per_atom": 128, "magnetic_order": "ferrimagnetic"}, "notes_on_the_results": {"notes": ["The free electrons' plasma energy is 4.44 eV (5.3 along a, 3.2 along b and 4.5 along c). The plasmon is given for light polarised along a, where the crystal conducts best. That polarisation's ε₁ first rises through zero at 1.48 eV, but with an ε₂ of 21 that is too damped to count as a plasmon. The lowest zero that is sharp, or has little loss, is the plasmon at 14.72 eV.", "For light polarised along a, the ε₂ of the transitions between bands is already over 1 at 0.3 eV, the lowest energy that is looked at, so no onset is given. A clear window, in which it stays under 1 just above the plasmon, is looked for only where the plasmon lies under 5 eV.", "At 633 nm, by axis, ε is 3.6 + 21i along a, −0.62 + 19i along b and 1.0 + 21i along c.", "The absorption of a small sphere of it in water has no strong, clear peak between 0.5 and 5 eV, but rises to 60 μm² per μm³ by 5 eV. The sphere's plasmon needs ε₁ near −3.5 and a small ε₂.", "From 1.23 eV to 1.99 eV, ε₁ is negative for one polarisation and positive for another, and that is the widest of several such stretches. But to count as hyperbolic it has to be larger in size than ε₂ in both, and no such range is 0.05 eV wide. Within that stretch it comes nearest at 1.84 eV, where ε is 3.0 + 21i along a, −3.2 + 22i along b and 0.24 + 21i along c.", "The remaining notes are on the crystal's structure and ground state.", "The crystal's relaxation began in space group C2/m with 6 atoms in the primitive cell, and ended within 0.03 Å of the higher symmetry of space group Cmcm."]}, "run_times": {"this_property": ["r²SCAN single point with independent-particle optics (6 atoms, 1,280 k-points, 640-point k-mesh for the optics, 97 bands, k·p interpolation between the k-points, spin-polarised): 2.5 min on 4 vCPUs (AMD EPYC)."]}}